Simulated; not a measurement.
{"formula": "Li2FeIn(P2O7)2", "space_group": "P1", "property": "electric field gradients and quadrupole couplings", "method": {"name": "r²SCAN+U (U = 2.5 eV on Fe)", "program": "dft", "known_error": "In our tests on 74 crystals, none a known magnet or with a U, 83 quadrupole couplings lay typically 10% from the measured ones, but small ones can be far off, and in four salts with nearly degenerate d orbitals Fe's Mössbauer splittings were mostly 1.6 to 3 times too large."}, "notes": ["The gradients are for atoms at rest. Vzz is the tensor's principal value of largest size. A coupling is the size of eQVzz/h, for the isotope's tabulated quadrupole moment Q (Stone, IAEA, INDC(NDS)-0833, 2021). A site's number counts its element's sites in the structure's order.", "Spin–orbit coupling is left out, which can move the gradients at and beside In. In our tests it moved some heavy elements' by next to nothing, and Bi's in Bi₂Se₃ by over half.", "The gradients are those of the magnetic state, whose order, uneven filling of the orbitals or slight distortion can give a site a gradient or an asymmetry that the structure's symmetry forbids. Where it makes a site's atoms differ, the largest is given. An NQR line leaves out the hyperfine field of that order, which would split it.", "The remaining notes are on the crystal's structure and ground state.", "In our tests on oxides, the gap in r²SCAN with a U missed measured ones by 0.5 eV on average, and was about as often too wide as too narrow.", "r²SCAN+U can choose the wrong magnetic order, or give one to a crystal that really has none."], "caution": "Some of these results are doubtful; see the notes after them.", "values": {"sites": {"Li1": {"Vzz_1e21_V_per_m2": 0.133, "asymmetry": 0.64, "isotope": "7Li", "quadrupole_coupling_size_MHz": 0.129, "highest_NQR_line_MHz": 0.069}, "Li2": {"Vzz_1e21_V_per_m2": 0.164, "asymmetry": 0.64, "isotope": "7Li", "quadrupole_coupling_size_MHz": 0.159, "highest_NQR_line_MHz": 0.085}, "Fe": {"Vzz_1e21_V_per_m2": 1.47, "asymmetry": 0.59}, "In": {"Vzz_1e21_V_per_m2": 3.26, "asymmetry": 0.9, "Vzz_axis": "at 74° to its shortest bond (to O)", "isotope": "115In", "quadrupole_coupling_size_MHz": 60.9, "highest_NQR_line_MHz": 9.45}, "P1": {"Vzz_1e21_V_per_m2": 5.54, "asymmetry": 0.21}, "P2": {"Vzz_1e21_V_per_m2": 5.41, "asymmetry": 0.18}, "P3": {"Vzz_1e21_V_per_m2": 5.16, "asymmetry": 0.15}, "P4": {"Vzz_1e21_V_per_m2": 5.37, "asymmetry": 0.28}, "O1": {"Vzz_1e21_V_per_m2": 10.0, "asymmetry": 0.3, "isotope": "17O", "quadrupole_coupling_size_MHz": 6.21, "highest_NQR_line_MHz": 1.83}, "O2": {"Vzz_1e21_V_per_m2": 9.48, "asymmetry": 0.1, "isotope": "17O", "quadrupole_coupling_size_MHz": 5.87, "highest_NQR_line_MHz": 1.76}, "O3": {"Vzz_1e21_V_per_m2": 9.74, "asymmetry": 0.22, "isotope": "17O", "quadrupole_coupling_size_MHz": 6.03, "highest_NQR_line_MHz": 1.79}, "O4": {"Vzz_1e21_V_per_m2": 10.2, "asymmetry": 0.44, "isotope": "17O", "quadrupole_coupling_size_MHz": 6.31, "highest_NQR_line_MHz": 1.83}, "O5": {"Vzz_1e21_V_per_m2": 9.4, "asymmetry": 0.38, "isotope": "17O", "quadrupole_coupling_size_MHz": 5.82, "highest_NQR_line_MHz": 1.7}, "O6": {"Vzz_1e21_V_per_m2": 9.31, "asymmetry": 0.49, "isotope": "17O", "quadrupole_coupling_size_MHz": 5.76, "highest_NQR_line_MHz": 1.66}, "O7": {"Vzz_1e21_V_per_m2": 13.0, "asymmetry": 0.55, "isotope": "17O", "quadrupole_coupling_size_MHz": 8.03, "highest_NQR_line_MHz": 2.29}, "O8": {"Vzz_1e21_V_per_m2": 9.26, "asymmetry": 0.52, "isotope": "17O", "quadrupole_coupling_size_MHz": 5.73, "highest_NQR_line_MHz": 1.64}, "O9": {"Vzz_1e21_V_per_m2": 9.62, "asymmetry": 0.32, "isotope": "17O", "quadrupole_coupling_size_MHz": 5.96, "highest_NQR_line_MHz": 1.75}, "O10": {"Vzz_1e21_V_per_m2": 13.2, "asymmetry": 0.51, "isotope": "17O", "quadrupole_coupling_size_MHz": 8.2, "highest_NQR_line_MHz": 2.35}, "O11": {"Vzz_1e21_V_per_m2": 9.56, "asymmetry": 0.26, "isotope": "17O", "quadrupole_coupling_size_MHz": 5.92, "highest_NQR_line_MHz": 1.75}, "O12": {"Vzz_1e21_V_per_m2": 9.31, "asymmetry": 0.66, "isotope": "17O", "quadrupole_coupling_size_MHz": 5.76, "highest_NQR_line_MHz": 1.61}, "O13": {"Vzz_1e21_V_per_m2": 9.41, "asymmetry": 0.4, "isotope": "17O", "quadrupole_coupling_size_MHz": 5.83, "highest_NQR_line_MHz": 1.7}, "O14": {"Vzz_1e21_V_per_m2": 9.4, "asymmetry": 0.51, "isotope": "17O", "quadrupole_coupling_size_MHz": 5.82, "highest_NQR_line_MHz": 1.67}}}, "structure": {"cell": {"a": 4.874, "b": 7.03, "c": 8.287, "alpha": 90.28, "beta": 90.19, "gamma": 109.5}, "sites": [["Li", "1a", 0, 0, 0], ["Li", "1a", 0.3671, 0.336, 0.5079], ["Fe", "1a", 0.9698, 0.9428, 0.6437], ["In", "1a", 0.4057, 0.4104, 0.1442], ["P", "1a", 0.3891, 0.7561, 0.4381], ["P", "1a", 0.5877, 0.1963, 0.8224], ["P", "1a", 0.7828, 0.1421, 0.3272], ["P", "1a", 0.9809, 0.5967, 0.9214], ["O", "1a", 0.0476, 0.7952, 0.8321], ["O", "1a", 0.1188, 0.8077, 0.4735], ["O", "1a", 0.249, 0.5402, 0.9515], ["O", "1a", 0.3177, 0.5505, 0.3569], ["O", "1a", 0.3803, 0.1525, 0.6789], ["O", "1a", 0.428, 0.1731, 0.9827], ["O", "1a", 0.5762, 0.9119, 0.305], ["O", "1a", 0.5774, 0.7685, 0.5866], ["O", "1a", 0.5896, 0.2726, 0.3314], ["O", "1a", 0.7709, 0.4318, 0.8004], ["O", "1a", 0.801, 0.0808, 0.8207], ["O", "1a", 0.8197, 0.6061, 0.0767], ["O", "1a", 0.9489, 0.1577, 0.4855], ["O", "1a", 0.9804, 0.1786, 0.1806]], "relaxed_in": "r²SCAN+U (U = 2.5 eV on Fe)", "starting_structure": "a calculated one from the Materials Project"}, "ground_state": {"method": "r²SCAN+U", "program": "dft", "energy_above_hull_meV_per_atom": 0, "magnetic_order": "antiferromagnetic"}, "notes_on_the_results": {"notes": ["By Löwdin's projections, In's p orbital along the axis of Vzz holds 0.35 electrons, and the two across it 0.37 each on average. These counts move charge from anions to cations, so they compare only between sites with like neighbours, and to about 0.03 electron. In our tests an imbalance of under 0.2 electron followed the gradient poorly.", "Where the asymmetry is near 1, Vzz's sign and axis say little."]}, "run_times": {"this_property": ["r²SCAN+U single point with electric field gradients (44 atoms, 80 k-points, spin-polarised): 6.0 min on 16 vCPUs (Intel Xeon).", "r²SCAN+U single point (44 atoms, 80 k-points, spin-polarised): 3.9 min on 16 vCPUs (Intel Xeon).", "Together these used 2.6 vCPU-hours."]}}